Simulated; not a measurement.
{"step": "CH2C(C)CH2* → CH2CC* + CH2*", "face": "β-Mo₂N(001)", "about": "Part of a network of reactions for the thermal atomic layer deposition of Mo2N on itself. The slab was cut from the crystal at rev-vdW-DF2's lattice (a = 4.244, c = 7.987 Å), and is 10.3 Å thick, with its lowest 67% of atoms held and Mo and N outermost. In rev-vdW-DF2 it had the lowest surface energy of 12 endings with the film's own formula, of 8 low-index faces that aren't polar, each in its smallest cell. In rev-vdW-DF2's tests of this slab with Cl, CO and an adatom, a finer k-mesh than the energies' moved an energy of adsorption by up to 0.03 eV (1.3%), a wider cell (where the site was the same) by 0.01 eV (0.4%), and more held layers by 0.01 eV (0.6%), where the percentages are of those energies' mean size. In rev-vdW-DF2 3.5% of the bulk crystal's phonon modes are imaginary, down to 125i cm⁻¹, so it may distort, though this slab didn't. By that functional's static energies this ending would take up more N wherever the film is stable, so a lone fragment here binds to a face that would probably be partly covered. Vibrations are taken on a rigid slab, so by the reduced mass the stretch of a bond to one of its N, other than H's, can be a quarter or more too low. The film is taken to be this form of the crystal, though it may grow in another, or be amorphous.", "method": "Plane-wave PAW DFT in our DFT code. rev-vdW-DF2 made the structures and vibrations, from starts that learned potentials proposed, and r²SCAN+rVV10, optB88-vdW and RPBE are single points on those structures. optB88-vdW is close kin to rev-vdW-DF2, so their agreement shows little, and RPBE has no dispersion, so it binds large fragments too weakly. A star marks what is adsorbed. Each fragment is alone in its cell on a clean face, where a film that grows is crowded and rough. Energies are electronic, with no zero-point energy unless they say so. The slab is Mo72N36, with its lowest 72 atoms held, in a cell of 1.08 nm² by 25 Å, with a dipole correction. Its k-mesh is 2×2 shifted for structures and 3×3 shifted for energies, which are extrapolated from a Gaussian smearing of 0.2 eV. Each energy had a search for lower electronic states. rev-vdW-DF2's also tested for a magnet, and the other methods have spin only where it found one. Wavenumbers are with the slab held still, so by the reduced mass the stretch of a bond to one of its atoms is too low, by up to about half where that atom is much the lighter. Reactants and products are each at their lowest found, and apart, from runs that aren't among those timed here. Atoms count as bonded within 1.22 times the sum of their covalent radii plus 0.1 Å, and hollows of different stacking aren't told apart.", "search": "The learned potential PET-MAD began 18 scans and 40 guesses with the bonds half made, and refined the lowest, which it also tried at 24 other places. Another learned potential climbed from 32 copies of the lowest tops. DFT tried 2 of the lowest paths, and a lower one may exist. Moves between sites and conformers are taken to be faster than the step. One calculator jumped between all these structures, which is the likely cause of any warning on its trajectory's energy.", "known_errors": ["Against 15 barriers of small molecules on Ru, Rh, Ir and NiAl, derived from measurements (three are those of functionals that match molecular beams, one of them RPBE), the mean absolute error was 0.41 eV (46% of the mean size) in rev-vdW-DF2, 0.50 (55%) in r²SCAN+rVV10, 0.35 (39%) in optB88-vdW and 0.16 (18%) in RPBE. On average rev-vdW-DF2 put the 7 from the gas 0.56 eV (77%) too low, the 5 splittings on the surface 0.29 eV (31%) too low and the 3 recombinations 0.28 eV (22%) too high. In rev-vdW-DF2, 29 differences between them of over 0.2 eV (0.87 on average) were 58% off, and 86% had the right sign. So rev-vdW-DF2 missed our pass mark (0.2 eV and 25%, with differences under 50% off and 85% right in sign). RPBE met it. Trends between faces are barely tested. No measured case had a halogen, a precursor or a large ligand, or was on Mo or a silicide.", "A random 162 steps were searched again on PET-MAD alone, about three times as hard and from another seed. In rev-vdW-DF2 its top was over 0.1 eV lower (about 14% of a typical barrier) in 24, and that much higher in 11. Only 10 of the lower ones were converged saddles that lead to the products, and those were at most 0.5 eV lower.", "As a test of the program alone, VASP made r²SCAN+rVV10 single points on the same structures for 1099 steps of smaller fragments without spin. Its barriers differed from our DFT code's by a mean 0.004 eV (0.6% of their mean size), and by at most 0.03."], "outcome": "The top is a saddle that was converged on DFT's forces, with a negative curvature along its mode. DFT relaxations from its two sides gave the structures before and after it. Those could stop at 0.05 eV/Å, so either may be a shelf and no true minimum.", "top_above_the_reactants_eV": {"rev-vdW-DF2": 1.59, "r²SCAN+rVV10": 1.64, "optB88-vdW": 1.58, "RPBE": 1.7, "range": "0.12 eV, 7% of their mean size (0.06 eV without RPBE)"}, "reaction_energy_eV": {"rev-vdW-DF2": 0.3, "r²SCAN+rVV10": 0.28, "optB88-vdW": 0.38, "RPBE": 0.46, "range": "0.18 eV, 51% of their mean size (0.10 eV without RPBE)", "signs": "agree"}, "rates": {"about": "By transition-state theory, at kT/h over the highest in free energy of the top and the two sides, with no tunnelling, diffusion or count of equivalent paths. Where two fragments meet, a constant is per site, and is to be multiplied by both coverages. The adsorbate's atoms vibrate harmonically on a rigid slab, with imaginary modes and those under 50 cm⁻¹ raised to that, which understates the entropy of what is loosely bound.", "°C": [200, 300, 400], "forward": {"rev-vdW-DF2_zero_point_change_to_the_top_eV": -0.11, "rev-vdW-DF2_prefactor_over_the_top_at_300_°C_per_s": "1.5e+13", "log10_rate_constant_per_s": {"rev-vdW-DF2": [-2.7, 0.2, 2.2], "r²SCAN+rVV10": [-3.1, -0.2, 1.9], "optB88-vdW": [-2.6, 0.3, 2.3], "RPBE": [-3.8, -0.7, 1.4], "range": [1.2, 1.0, 0.9], "range_without_RPBE": [0.5, 0.5, 0.4]}}, "backward": {"rev-vdW-DF2_zero_point_change_to_the_top_eV": 0.05, "rev-vdW-DF2_prefactor_over_the_top_at_300_°C_per_s": "8.3e+12", "log10_rate_constant_per_s": {"rev-vdW-DF2": [-1.3, 1.2, 2.9], "r²SCAN+rVV10": [-2.1, 0.6, 2.4], "optB88-vdW": [-0.4, 1.9, 3.6], "RPBE": [-0.8, 1.6, 3.3], "range": [1.7, 1.3, 1.2], "range_without_RPBE": [1.7, 1.3, 1.2]}}}, "in_rev-vdW-DF2": {"apart": {"CH2C(C)CH2*": "C to 4 Mo; C to 2 Mo; C to 1 Mo (×2)", "CH2*": "C to 4 Mo; H to 1 Mo", "CH2CC*": "C to 4 Mo; C to 2 Mo; C to 1 Mo"}, "along_the_path": {"before": {"eV_against_the_top_on_the_structures_mesh": -1.61, "parting_C2–C6_Å": 1.46, "bonded": "C to 4 Mo; C to 2 Mo; C to 1 Mo (×2)"}, "top": {"eV_against_the_top_on_the_structures_mesh": 0.0, "parting_C2–C6_Å": 2.2, "bonded": "C to 4 Mo; C to 2 Mo; C to 1 Mo (×2)"}, "after": {"eV_against_the_top_on_the_structures_mesh": -0.97, "parting_C2–C6_Å": 3.25, "bonded": "C to 4 Mo; C to 2 Mo; C to 1 Mo; C to 3 Mo"}}, "at_the_top": {"bonds_to_the_slab_Å": {"C1–Mo(s)": [2.12, 2.26, 2.37, 2.39], "C2–Mo(s)": [2.27, 2.29], "C3–Mo(s)": [2.29], "C6–Mo(s)": [2.05]}, "own_bonds_Å": {"C1–C2": 1.38, "C2–C3": 1.43, "C3–H4": 1.09, "C3–H5": 1.09, "C6–H7": 1.1, "C6–H8": 1.1}, "bader_charge_e": -1.55, "bader_charges_e": {"C1": -0.72, "C2": -0.3, "C3": -0.18, "H4": 0.02, "H5": 0.05, "C6": -0.45, "H7": 0.01, "H8": 0.03}, "work_function_eV": {"clean": 4.15, "with_it": 4.04}, "d_band_centre_of_the_bonded_atoms_when_clean_eV": -0.3, "largest_move_of_a_slab_atom_Å": 0.32, "wavenumbers_cm-1": "333i 174 207 244 305 343 363 454 477 520 566 659 693 824 837 1007 1022 1324 1390 1429 2918 3002 3013 3094", "structure_Å": "C1 0.00 0.00 0.81; C2 1.18 -0.09 1.51; C3 1.85 -1.22 2.06; H4 2.87 -1.11 2.42; H5 1.23 -1.92 2.64; C6 2.57 1.62 1.60; H7 3.35 1.02 2.10; H8 2.15 2.36 2.29; Mo(s) 1.67 1.32 -0.22; Mo(s) -1.35 -1.47 -0.24; Mo(s) 1.52 -1.55 -0.18; Mo(s) -1.26 1.35 -0.25"}}, "doubts": ["Some of these results are doubtful; see the notes after them."], "notes_on_the_results": {"doubts": ["CH2CC* had the program's warning on its electronic state: density in vacuum.", "The top had the program's warning on its electronic state: density in vacuum."]}, "run_times": ["a search for a fragment's poses with the learned potential PET-MAD (116 atoms): 757 s on 16 vCPUs (AMD EPYC).", "a search for a step's saddles with the learned potential PET-MAD (116 atoms): 1,248 s on 16 vCPUs (AMD EPYC).", "rev-vdW-DF2 search for a saddle and its ends in our DFT code, with the learned potential PET-MAD choosing the steps (116 atoms): 971 s on 16 vCPUs (AMD EPYC).", "rev-vdW-DF2 relaxation of a slab in our DFT code (108 atoms): 56 s on 16 vCPUs (AMD EPYC).", "rev-vdW-DF2 single point on a slab in our DFT code, with a search for lower electronic states, 3 runs (108 to 116 atoms): 35 to 1,595 s each on 16 vCPUs (AMD EPYC, Intel Xeon).", "r²SCAN+rVV10 single point on a slab in our DFT code, with a search for lower electronic states, 2 runs (108 to 116 atoms): 332 to 640 s each on 16 vCPUs (Intel Xeon).", "optB88-vdW single point on a slab in our DFT code, with a search for lower electronic states, 2 runs (108 to 116 atoms): 95 to 247 s each on 16 vCPUs (AMD EPYC, Intel Xeon).", "RPBE single point on a slab in our DFT code, with a search for lower electronic states, 2 runs (108 to 116 atoms): 59 to 180 s each on 16 vCPUs (AMD EPYC, Intel Xeon).", "searches for saddles and their ends with a learned potential, and not DFT (116 atoms): 25 s on one shared H100.", "rev-vdW-DF2 force constants of an adsorbate by finite differences in our DFT code, 2 runs (116 atoms): 517 to 1,451 s each on 16 vCPUs (AMD EPYC, Intel Xeon)."]}